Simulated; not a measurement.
{"fragment": "cyclo[C(CHCH2)CCHCHCH]", "formula": "C7H6", "face": "IrSi(011)", "about": "Part of a network of reactions for the thermal atomic layer deposition of IrSi on itself. The slab was cut from the crystal at rev-vdW-DF2's lattice (a = 5.556, b = 3.295, c = 6.265 Å), and is 7.4 Å thick, with its lowest 50% of atoms held and Si outermost. In rev-vdW-DF2 it had the lowest surface energy, by only 1 to 3%, of 38 endings of 9 low-index faces that aren't polar, each in its smallest cell, at chemical potentials midway between those of the film's equilibria with its two neighbouring solids. In rev-vdW-DF2's tests of this slab with Cl, CO and an adatom, a finer k-mesh than the energies' moved an energy of adsorption by up to 0.03 eV (1.6%), and more held layers by 0.07 eV (4.1%), where the percentages are of those energies' mean size.", "method": "Plane-wave PAW DFT. rev-vdW-DF2 made the structures and vibrations, from starts that learned potentials proposed, and r²SCAN+rVV10, optB88-vdW and RPBE are single points on those structures. optB88-vdW is close kin to rev-vdW-DF2, so their agreement shows little, and RPBE has no dispersion, so it binds large fragments too weakly. A star marks what is adsorbed. Each fragment is alone in its cell on a clean face, where a film that grows is crowded and rough. Energies are electronic, with no zero-point energy unless they say so. The slab is Ir48Si48, with its lowest 48 atoms held, in a cell of 1.57 nm² by 25 Å, with a dipole correction. Its k-mesh is 2×2 shifted for structures and 2×2 shifted for energies, which are extrapolated from a Gaussian smearing of 0.2 eV. Each energy had a search for lower electronic states. rev-vdW-DF2's also tested for a magnet, and the other methods have spin only where it found one. Free molecules and solids were relaxed in rev-vdW-DF2 too, in cells and meshes of their own, and each method has one cutoff for them and the slab. Atoms count as bonded within 1.22 times the sum of their covalent radii plus 0.1 Å, and hollows of different stacking aren't told apart. Wavenumbers are with the slab held still, so by the reduced mass the stretch of a bond to one of its atoms is too low, by up to about half where that atom is much the lighter.", "search": "The learned potential PET-MAD relaxed 112 starts, which were made by docking it at random sites. It then tried 96 changes to the lowest. Another learned potential relaxed 144 more starts. DFT relaxed 5 of the proposed structures.", "known_errors": ["Against 9 binding energies of H, O and small molecules on Ru, Rh and Ir, derived from measurements, the mean absolute error was 0.33 eV (29% of the mean size) in rev-vdW-DF2, 0.49 (43%) in r²SCAN+rVV10, 0.33 (29%) in optB88-vdW and 0.29 (25%) in RPBE. In rev-vdW-DF2, all of them were too strong. RPBE's error is mostly that of NH₃ and two alkanes, which it binds too weakly or not at all. In rev-vdW-DF2, 7 differences between them of over 0.2 eV (0.61 on average) were 25% off, and 100% had the right sign. So rev-vdW-DF2 missed our pass mark (0.2 eV and 25%, with differences under 50% off and 85% right in sign). Trends between faces are barely tested. No measured case had a halogen, a precursor or a large ligand, or was on Mo or a compound.", "A random 75 early fragments were searched again, about three times as hard and from another seed. In rev-vdW-DF2 that found a state over 0.1 eV lower (3% of a mean formation energy) in 6 of them, by at most 0.8 eV. The larger ones among them had had about 50 to 65 starts on PET-MAD, where later ones have 112."], "first_starts_that_became_something_else_on_PET-MAD": {"cyclo[C(CHCH2)CCHCCH]* + H*": 1, "cyclo[C(CHCH2)CHCCHCH]*": 1}, "formation_energy_eV": {"reaction": "7 CH4(g) → cyclo[C(CHCH2)CCHCHCH]* + 11 H2(g)", "rev-vdW-DF2": 7.07, "r²SCAN+rVV10": 7.78, "optB88-vdW": 7.22, "RPBE": 9.42, "range": "2.35 eV, 30% of their mean size (0.71 eV without RPBE)", "signs": "agree"}, "in_rev-vdW-DF2": {"bonded": "C to 1 Ir (×2); C to 1 Si; C to 1 Ir and 1 Si", "bonds_to_the_slab_Å": {"C1–Ir(s)": [2.19], "C4–Si(s)": [1.93], "C7–Si(s)": [1.87], "C7–Ir(s)": [2.25], "C8–Ir(s)": [2.29]}, "own_bonds_Å": {"C1–C4": 1.52, "C4–C6": 1.48, "C6–C7": 1.45, "C7–C8": 1.49, "C8–C10": 1.44, "C6–C12": 1.41, "C10–C12": 1.4}, "bader_charge_e": -1.41, "bader_charges_e": {"C1": -0.13, "C4": -0.56, "C6": -0.02, "C7": -0.75, "C8": -0.11, "C10": -0.03, "C12": -0.03}, "work_function_eV": {"clean": 4.95, "with_it": 4.55}, "d_band_centre_of_the_bonded_atoms_when_clean_eV": -2.12, "largest_move_of_a_slab_atom_Å": 0.26, "poses_and_their_eV_above_it_on_the_structures_mesh": [["C to 1 Ir (×2); C to 1 Si; C to 1 Ir and 1 Si", 0.0], ["C to 1 Ir (×2); C to 1 Si; C to 1 Ir and 1 Si", 0.2], ["C to 1 Si (×2); C to 1 Ir; C to 1 Ir and 1 Si", 0.29], ["C to 1 Ir; C to 1 Si; C to 1 Ir and 1 Si", 0.41], ["C to 1 Si (×2); C to 1 Ir and 1 Si", 0.47]], "structure_Å": "C1 0.00 0.00 1.42; H2 -0.52 -0.82 1.95; H3 1.08 -0.10 1.55; C4 -0.45 1.40 1.82; H5 0.14 1.87 2.62; C6 -1.90 1.63 1.95; C7 -2.91 0.97 1.13; C8 -4.22 1.60 1.48; H9 -5.09 0.95 1.60; C10 -3.92 2.57 2.49; H11 -4.67 3.16 3.01; C12 -2.54 2.60 2.74; H13 -2.04 3.28 3.43; Ir(s) -0.42 -0.37 -0.69; Si(s) -0.19 2.09 0.04; Ir(s) -2.43 1.67 -0.95; Si(s) -2.72 -0.58 0.10; Ir(s) -5.01 2.73 -0.35"}, "run_times": ["a search for a fragment's poses with the learned potential PET-MAD (109 atoms): 1,047 s on 16 vCPUs (Intel Xeon).", "relaxations with a learned potential, and not DFT (109 atoms): 21 s on one shared H100.", "rev-vdW-DF2 relaxation of a slab, 6 runs (96 to 109 atoms): 55 to 1,197 s each on 16 vCPUs (AMD EPYC, Intel Xeon).", "rev-vdW-DF2 single point on a slab, with a search for lower electronic states, 3 runs (96 to 109 atoms): 29 to 266 s each on 16 vCPUs (AMD EPYC).", "r²SCAN+rVV10 single point on a slab, with a search for lower electronic states, 2 runs (96 to 109 atoms): 116 to 356 s each on 16 vCPUs (AMD EPYC, Intel Xeon).", "optB88-vdW single point on a slab, with a search for lower electronic states, 2 runs (96 to 109 atoms): 31 to 61 s each on 16 vCPUs (AMD EPYC, Intel Xeon).", "RPBE single point on a slab, with a search for lower electronic states, 2 runs (96 to 109 atoms): 21 to 45 s each on 16 vCPUs (AMD EPYC).", "rev-vdW-DF2 force constants of an adsorbate by finite differences in the DFT code, 3 runs (109 atoms): 707 to 928 s each on 16 vCPUs (AMD EPYC, Intel Xeon)."]}